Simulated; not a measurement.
{"formula": "MgAs2", "space_group": "I4_122", "property": "point defect", "of": {"defect": "P on As's site"}, "method": {"name": "HSE06 supercell at one k-point, with the atoms held where r²SCAN left them after a search in PBEsol, and corrected for its size", "program": "VASP 6.6.1, with our DFT code for the band gap and the permittivities, and pydefect 0.10.1 for the correction"}, "notes": ["Charges from +2 to −2 were calculated, in a supercell of 48 atoms whose images lie 11.2 Å apart. There, at one mean-value k-point, away from Γ, VASP relaxed 16 defect structures with PBEsol, and then, with r²SCAN, the best at each charge that the defect held. A relaxation stops, often at its first step in the second functional, once it is predicted to gain under 4 meV more in the first or 8 meV in the second, and that gain is counted. One that runs out of steps may have up to 50 meV left. The size correction (after Kumagai and Oba) uses a static permittivity of 12.4 to 14.0 by axis.", "VASP then ran HSE06 on one of the defect's structures and on the perfect cell, with the atoms held. Those are the states that were stable in r²SCAN or might become so, and the hybrid hasn't tested any other charge. The valence-band top is the perfect cell's highest level, moved by r²SCAN's step from its k-point to the true top, and the gap of 1.5 eV is HSE06's by our DFT code.", "An electron that might trap itself beside it wasn't sought. Only the nearest neighbours are listed, so longer bonds may be left out.", "The remaining notes are on the crystal's structure and ground state.", "The gap in r²SCAN is typically 20 to 30% too narrow, by our tests."], "caution": "The crystal's structure or ground state is in some doubt; see the notes after the results.", "values": {"host_band_gap_eV": 1.49, "stable_charges": [0], "transition_levels": []}, "structure": {"cell": {"a": 7.945, "c": 4.602}, "sites": [["Mg", "4a", 0, 0, 0], ["As", "8f", 0.4432, 0.25, 0.125]], "relaxed_in": "r²SCAN", "starting_structure": "a calculated one from the Alexandria database"}, "ground_state": {"method": "r²SCAN", "program": "our DFT code", "energy_above_hull_meV_per_atom": 46, "magnetic_order": "none"}, "notes_on_the_results": {"notes": ["The defect is neutral at every Fermi level, with no level found in the gap. No positive state was found to be stable in the gap. No negative state was found to be stable in the gap.", "Counting from the valence-band top, the study from r²SCAN's energies, in the same gap, has no level in the gap.", "At a charge of 0, it has 2 As at 2.34 Å and 2 Mg at 2.60 Å, where As had 2 As at 2.46 Å and 2 Mg at 2.67 Å.", "The remaining notes are on the crystal's structure and ground state.", "Only estimates put some other structures of this formula higher, so one may still be lower. They rest on stored DFT results in our DFT code's r²SCAN+rVV10, shifted by a fit to the scale of our DFT code's r²SCAN. Only the shift depends on structures that a learned potential relaxed."], "on_the_method": {"known_error": "This sort of defect wasn't checked systematically, but donors' levels deeper than 0.1 eV were 0.3 eV from measured ones on average, and anion vacancies' 0.5 eV."}}, "run_times": {"this_property": ["Our DFT code, r²SCAN single point (6 atoms, 81 k-points): 4 s on 4 vCPUs (AMD EPYC 9R45).", "Our DFT code, HSE06 single point with band energies (6 atoms, 6×6×6 k-mesh, bands at 2 k-points): 69 s on 16 vCPUs (Intel Xeon).", "Our DFT code, r²SCAN single point with band energies (6 atoms, 192 k-points, bands at 4 k-points): 9 s on 4 vCPUs (Intel Xeon 6975P-C).", "Our DFT code, r²SCAN DFPT Γ-point phonons, permittivity and Born charges with their ground state (6 atoms, 160 k-points, 640-point k-mesh for the density and further k-points of its own for the field's response): 35 s on 16 vCPUs (AMD EPYC).", "pydefect, finite-size charge corrections, 14 runs: 2 to 3 s each on 4 vCPUs (AMD EPYC), summing to 30 s.", "Its runs, timed or not, include those on the perfect crystal, and the semilocal search for the defect's structures."]}}